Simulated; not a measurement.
{"formula": "Ba2Pd4Sb3P", "space_group": "P-4m2", "property": "orbital make-up of the electronic states", "method": {"name": "r²SCAN, with Löwdin's projections of the states", "program": "our DFT code", "known_error": "In our tests on 61 crystals, our DFT code and VASP agreed within 0.05 eV on a centre and 1 point on a share nine times in ten, but another choice of orbitals often changes a share by 10 to 60% of itself, and typically moves a centre by 0.1 eV, or by 0.3 for an early metal's d and 0.7 for a metal's p."}, "notes": ["Our DFT code projects the states on free atoms' orbitals, made orthogonal by Löwdin's method, and our own script averages over energy, so counts and shares are approximate.", "A shell's centre is the mean energy of the middle 80% of its filled states, over all its element's atoms, and its marks are the means around their 10% and 90% points. Its count includes its share of the bonds, so a formally empty shell has one too.", "Energies are from the Fermi level, and states are counted down to −12 eV, or −17 for Ba 5p, Sb 5s, Sb 5p and P 3p. A shell may have gaps between its marks, so its centre is a mean and needn't be a level. Weight in a distant band can pull a mark far out, and the centre too.", "Densities of states are of both spins, and are converged to about 5%, except beside narrow peaks and in dips. Those at the Fermi level are averaged over about 0.1 eV, so beside a steep edge they take in its tail.", "The rest of the states lies in shells that aren't named, such as most elements' outer s, or in no orbital, as between the atoms. Most metals' empty p shells aren't projected on, so their neighbours' counts and shares take in part of that weight.", "The empty d shell of Ba is projected on for the shares, and not for the counts.", "The d shell of Ba is wide enough to take in part of the neighbours' states, so its weight at the Fermi level can be too high.", "These states are calculated without spin–orbit coupling, which would split Ba 5p and Sb 5p."], "values": {"filled_shells": {"Ba 5p": {"electrons_per_atom": 6.0, "centre_eV": -13.34, "lower_mark_eV": -13.5, "upper_mark_eV": -12.3}, "Pd 4d": {"electrons_per_atom": 9.4, "centre_eV": -3.16, "lower_mark_eV": -4.6, "upper_mark_eV": -1.6}, "Sb 5s": {"electrons_per_atom": 1.7, "centre_eV": -9.51, "lower_mark_eV": -10.7, "upper_mark_eV": -4.4}, "Sb 5p": {"electrons_per_atom": 3.7, "centre_eV": -3.0, "lower_mark_eV": -5.2, "upper_mark_eV": -0.5}, "P 3p": {"electrons_per_atom": 3.8, "centre_eV": -3.1, "lower_mark_eV": -5.6, "upper_mark_eV": -0.7}}, "states_at_the_fermi_level_per_eV_per_atom": 0.54, "mean_states_per_eV_per_atom_in_ranges_from_the_fermi_level": {"−1.5 to 0 eV": 0.6, "−0.3 to 0 eV": 0.58, "0 to 0.3 eV": 0.46, "0 to 1.5 eV": 0.36}, "shares_at_the_fermi_level_percent": {"Sb 5p": 37, "Pd 4d": 27, "Ba 5d": 17, "P 3p": 8, "Sb 5s": 2, "the rest": 8}, "states_at_the_fermi_level_per_eV_per_atom_of_its_element": {"Ba 5d": 0.46, "Pd 4d": 0.37, "Sb 5s": 0.036, "Sb 5p": 0.67, "P 3p": 0.46}}, "structure": {"cell": {"a": 4.703, "c": 10.589}, "sites": [["Ba", "2g", 0, 0.5, 0.256], ["Pd", "1a", 0, 0, 0], ["Pd", "1b", 0.5, 0.5, 0], ["Pd", "2g", 0, 0.5, 0.6103], ["Sb", "1c", 0.5, 0.5, 0.5], ["Sb", "2g", 0, 0.5, 0.8721], ["P", "1d", 0, 0, 0.5]], "relaxed_in": "r²SCAN", "starting_structure": "a calculated one from the Alexandria database"}, "ground_state": {"method": "r²SCAN", "program": "our DFT code", "energy_above_hull_meV_per_atom": 50, "magnetic_order": "none"}, "notes_on_the_results": {"notes": ["Within 1.5 eV of the Fermi level the density of states, per eV and atom and averaged over about 0.1 eV, is highest (0.77) at −1.05 eV. Within 1.5 eV of the Fermi level it is lowest (0.23) at the upper end of that range."]}, "run_times": {"this_property": ["Our DFT code, r²SCAN single point with density of states, 2 runs (10 atoms, 256 k-points, 1,372-point k-mesh for the density of states): 40 s each on 16 vCPUs (AMD EPYC).", "Of these, the runs added for the analysis of the shells (methods run: r²SCAN) used 11 vCPU-minutes.", "Of these, the runs added for the analysis of the Fermi level (methods run: r²SCAN) used 11 vCPU-minutes.", "A calculation may also rest on runs that weren't added for it."]}}